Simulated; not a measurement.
{"material": "amorphous SiO₂/largely crystalline HfO₂ with an oxide layer of Ba", "family": "dipole layers between amorphous silica and largely crystalline hafnia", "design": {"dopant": "Ba", "codopant": null, "share": 50}, "added_cations_1e14_per_cm2": {"Ba": 7.26}, "method": "Learned potentials made this structure. NEP89 quenched the two films, and PET-MAD relaxed them, and then, with every mass set to 25 u, melted the middle of the stack at 5000 K, held it at 3200 K for 4.5 ps, cooled it to 1400 K in 9 ps and then to 100 K, and relaxed it. r²SCAN at 500 eV (PAW, Γ point, dipole correction) then relaxed it for up to 12 steps, towards 0.12 eV/Å. Atoms tagged 0 stayed where the potentials put them, and those tagged 2 moved as one body. The undoped stacks' and crystalline oxides' values were calculated beforehand in the DFT code, with the same PAW files. A threshold shift is the vacuum step of a blank, which is the same stack with a layer of HfO₂, less this stack's.", "check_against_measurements": "This method missed its check: for six elements, differences between mean shifts were 0.32 V off, where 0.25 was allowed and predicting no change gives 0.44. That supports a large change's direction, and not its size. The other quantities are unchecked. No measured shift was compared for Ba.", "limits": "There is no silicon channel, gate metal or fixed charge, and the layer was put at the interface by hand. The potentials have no explicit long-range electrostatics. PET-MAD's energies favour large dipoles more than r²SCAN's do, so it probably exaggerates differences between layers. The slab's free faces can set its gap. The melt's height is fixed by an assumed volume for each oxide, which the added thickness mostly repeats.", "note": "This is one small glass. Its step scatters from glass to glass by 0.6 to 1.2 V, depending on the layer, so only the mean of many is a prediction. A state's shares are as the DFT code divides it among the atoms, and another division would give other shares.", "zero_of_the_shifts": "The blank only adds HfO₂ to HfO₂, which should shift nothing, yet its vacuum step lies 0.26 ± 0.05 V from that of the stack with no layer, for an unknown cause. So the zero of these shifts is unsure by about that much, and those from the blank were mostly more negative than the measured ones.", "threshold_shift_of_all_cells_V": {"mean": -1.329, "standard_error": 0.079, "cells": 126, "mean_from_the_stack_with_no_layer": -1.066}, "r2SCAN": {"vacuum_step_hafnia_less_silica_eV": -0.381, "slab_gap_eV": 3.538, "highest_filled_state_shares": {"O": 0.95, "Si": 0.0, "Hf": 0.04, "Ba": 0.0}, "lowest_empty_state_shares": {"O": 0.56, "Si": 0.07, "Hf": 0.12, "Ba": 0.25}, "threshold_shift_V": -1.622, "largest_force_left_eV_per_angstrom": 0.069, "dopants": {"Ba": {"effective_coordination_number": 5.91, "oxygen_bond_angstrom": 2.72, "share_of_its_oxygens_on_Si": 0.49, "share_of_its_oxygens_on_Hf": 0.64}}, "Si_O_Si_bridges": 43, "oxygens_on_one_Si": 11, "O_O_bonds": 0}, "structure_from_the_learned_potentials": {"cell_angstrom": [10.5, 10.5, 30.0], "elements": "O O Si O Si Si Si O O O O Si O O O O O O O Si O Si O Si O Si Si O O Si O Si O O O O O Si O O Si O Si Si O O Si O O O O Si Si O O O Si O Si O O O O O O O O Si O Si Si O Hf O O Hf O Hf O O Hf O Hf O O O O O Hf Hf O O Hf O O O O Hf O O Hf O O O O O O O Hf Hf O O O O Hf O Hf O Hf Hf O O Hf Hf Hf O O Hf O O Hf O Hf O O O O Hf O Hf O O O O Ba Ba O Ba O O Ba O Ba Ba O O Ba O O Ba", "tags": "0111000110110110100101010110110110111100010001011111101100011000100111012211111112222121122112112121121111221221212222211222112122222111221121211111111111111111", "positions_angstrom": [[1.367, 3.552, 9.049], [3.298, 0.836, 11.044], [7.014, 4.618, 9.492], [4.605, 4.19, 12.801], [2.68, 0.043, 7.254], [1.785, 3.06, 7.553], [7.221, 2.867, 5.938], [5.688, 10.428, 10.607], [9.058, 9.577, 10.773], [1.906, 1.447, 7.486], [7.165, 9.148, 12.154], [3.251, 7.894, 12.33], [5.672, 4.278, 8.641], [1.758, 2.853, 11.596], [4.39, 6.817, 12.794], [3.459, 10.0, 8.6], [9.934, 9.715, 18.926], [0.466, 3.497, 6.627], [2.461, 7.602, 8.579], [2.839, 1.884, 18.445], [6.526, 1.433, 5.536], [3.768, 0.193, 13.855], [8.234, 2.994, 7.29], [7.352, 10.023, 10.742], [9.153, 5.465, 6.56], [4.308, 5.477, 13.748], [1.389, 6.099, 14.036], [6.089, 9.77, 6.77], [0.314, 4.902, 13.615], [4.874, 1.053, 11.333], [8.081, 5.749, 8.878], [10.314, 10.425, 10.275], [0.808, 0.275, 11.536], [5.876, 3.805, 6.15], [5.799, 1.414, 17.685], [2.398, 1.077, 13.5], [6.192, 5.052, 10.856], [1.905, 4.092, 10.492], [10.291, 7.312, 7.873], [7.688, 7.738, 7.348], [4.943, 3.433, 7.461], [9.562, 3.215, 11.739], [8.811, 6.591, 7.681], [9.366, 3.856, 6.408], [3.839, 0.305, 6.106], [3.526, 8.262, 10.769], [5.399, 0.698, 6.503], [3.525, 4.414, 10.41], [8.521, 5.568, 12.652], [4.022, 5.553, 17.452], [5.001, 0.893, 13.004], [9.329, 4.24, 13.051], [8.794, 2.305, 10.634], [5.242, 8.067, 8.56], [7.913, 3.337, 9.792], [1.085, 5.365, 10.855], [3.756, 8.474, 9.132], [8.5, 3.417, 5.018], [6.584, 8.789, 7.938], [5.319, 2.553, 10.961], [3.468, 9.197, 13.284], [1.533, 9.385, 6.957], [3.312, 3.668, 7.251], [7.314, 9.8, 8.987], [7.803, 1.158, 11.268], [0.505, 9.265, 9.35], [5.182, 1.82, 7.693], [2.012, 1.305, 11.893], [1.02, 6.932, 15.344], [4.888, 4.092, 11.206], [1.046, 8.33, 8.136], [9.848, 1.397, 9.734], [8.408, 9.655, 23.448], [4.91, 0.59, 24.975], [8.703, 3.191, 14.101], [3.141, 10.353, 20.504], [10.103, 4.106, 19.292], [8.551, 4.032, 18.098], [8.616, 9.457, 21.346], [4.813, 9.424, 21.274], [5.915, 1.863, 19.628], [10.155, 5.523, 23.166], [1.403, 4.404, 23.452], [3.158, 0.267, 23.163], [3.156, 5.514, 23.157], [1.296, 9.882, 21.289], [10.158, 0.272, 23.155], [9.601, 4.553, 16.62], [10.361, 5.425, 20.816], [6.658, 6.99, 24.548], [1.406, 0.589, 24.976], [5.129, 6.841, 20.118], [5.351, 10.009, 17.065], [1.403, 3.031, 24.926], [7.103, 3.419, 19.71], [1.158, 6.982, 21.426], [4.902, 3.032, 24.93], [5.25, 6.854, 18.076], [3.155, 2.988, 22.97], [10.239, 6.886, 19.413], [6.711, 5.376, 20.523], [8.405, 5.842, 24.982], [2.785, 8.463, 19.632], [1.3, 4.083, 21.427], [2.795, 5.356, 19.964], [6.274, 8.836, 18.566], [10.156, 8.246, 22.969], [6.656, 8.244, 22.965], [6.73, 8.885, 20.57], [10.157, 6.993, 24.554], [4.907, 5.841, 24.971], [7.687, 7.133, 20.578], [10.158, 2.996, 22.968], [7.156, 0.391, 19.913], [3.158, 6.987, 24.545], [3.157, 8.24, 22.961], [10.158, 1.739, 24.55], [6.658, 0.271, 23.158], [6.658, 1.737, 24.553], [3.195, 3.498, 20.793], [4.36, 8.283, 16.893], [8.408, 0.589, 24.976], [1.407, 9.654, 23.447], [3.157, 1.737, 24.554], [10.295, 8.532, 20.617], [4.958, 4.401, 21.326], [8.406, 8.284, 24.921], [3.114, 7.036, 20.93], [4.906, 8.282, 24.919], [8.409, 3.031, 24.923], [4.906, 4.399, 23.451], [6.658, 5.519, 23.16], [8.407, 4.406, 23.453], [6.9, 5.541, 18.36], [9.962, 0.013, 16.147], [8.519, 4.773, 21.376], [1.409, 8.283, 24.92], [4.908, 9.653, 23.447], [3.403, 0.312, 18.421], [8.665, 0.05, 17.56], [1.409, 5.842, 24.977], [4.352, 1.527, 20.886], [6.652, 2.992, 22.972], [3.998, 2.988, 18.872], [7.068, 7.236, 13.815], [4.737, 3.482, 16.304], [5.434, 5.562, 14.853], [9.94, 7.0, 11.051], [1.804, 7.202, 12.787], [4.176, 0.228, 15.402], [9.786, 1.662, 20.694], [8.751, 2.018, 17.769], [1.423, 5.398, 17.603], [1.644, 9.047, 16.879], [1.961, 1.819, 19.844], [2.203, 2.419, 17.096], [7.65, 0.764, 13.892], [2.795, 5.261, 14.325], [7.155, 9.945, 16.201], [0.199, 2.472, 15.526]]}, "structure_after_r2SCAN": {"cell_angstrom": [10.5, 10.5, 30.0], "elements": "O O Si O Si Si Si O O O O Si O O O O O O O Si O Si O Si O Si Si O O Si O Si O O O O O Si O O Si O Si Si O O Si O O O O Si Si O O O Si O Si O O O O O O O O Si O Si Si O Hf O O Hf O Hf O O Hf O Hf O O O O O Hf Hf O O Hf O O O O Hf O O Hf O O O O O O O Hf Hf O O O O Hf O Hf O Hf Hf O O Hf Hf Hf O O Hf O O Hf O Hf O O O O Hf O Hf O O O O Ba Ba O Ba O O Ba O Ba Ba O O Ba O O Ba", "tags": "0111000110110110100101010110110110111100010001011111101100011000100111012211111112222121122112112121121111221221212222211222112122222111221121211111111111111111", "positions_angstrom": [[1.367, 3.552, 9.049], [3.248, 1.033, 10.926], [6.979, 4.662, 9.504], [4.764, 4.475, 12.951], [2.68, 0.043, 7.254], [1.785, 3.06, 7.553], [7.221, 2.867, 5.938], [5.682, 10.614, 10.545], [9.046, 9.638, 10.756], [1.906, 1.447, 7.486], [7.095, 9.188, 12.081], [3.165, 7.924, 12.273], [5.672, 4.278, 8.641], [1.709, 3.038, 11.577], [4.353, 7.045, 12.974], [3.459, 10.0, 8.6], [9.607, 9.461, 18.52], [0.466, 3.497, 6.627], [2.461, 7.602, 8.579], [2.525, 1.468, 18.1], [6.526, 1.433, 5.536], [3.546, 0.22, 13.723], [8.234, 2.994, 7.29], [7.326, 10.095, 10.71], [9.153, 5.465, 6.56], [4.256, 5.702, 13.914], [1.28, 6.072, 13.848], [6.089, 9.77, 6.77], [0.272, 4.825, 13.45], [4.815, 1.181, 11.302], [8.081, 5.749, 8.878], [10.28, 10.477, 10.195], [0.775, 0.432, 11.412], [5.876, 3.805, 6.15], [5.45, 1.208, 17.252], [2.288, 1.248, 13.395], [6.171, 5.177, 10.837], [1.869, 4.242, 10.452], [10.291, 7.312, 7.873], [7.688, 7.738, 7.348], [4.943, 3.433, 7.461], [9.582, 3.315, 11.524], [8.811, 6.591, 7.681], [9.366, 3.856, 6.408], [3.839, 0.305, 6.106], [3.589, 8.244, 10.746], [5.399, 0.698, 6.503], [3.498, 4.594, 10.558], [8.474, 5.609, 12.59], [3.41, 5.224, 17.086], [4.85, 0.878, 12.956], [9.264, 4.242, 12.878], [8.766, 2.332, 10.536], [5.242, 8.067, 8.56], [7.8, 3.332, 9.755], [0.998, 5.518, 10.638], [3.756, 8.474, 9.132], [8.5, 3.417, 5.018], [6.584, 8.789, 7.938], [5.278, 2.713, 11.132], [3.084, 9.32, 13.072], [1.533, 9.385, 6.957], [3.312, 3.668, 7.251], [7.314, 9.8, 8.987], [7.818, 1.199, 11.24], [0.505, 9.265, 9.35], [5.182, 1.82, 7.693], [1.951, 1.48, 11.784], [0.732, 6.952, 15.052], [4.882, 4.269, 11.333], [1.046, 8.33, 8.136], [9.769, 1.409, 9.586], [7.938, 9.303, 23.064], [4.44, 0.239, 24.591], [8.571, 3.126, 13.8], [2.723, 10.012, 20.209], [9.663, 3.839, 18.91], [8.102, 3.76, 17.724], [8.163, 9.109, 20.924], [4.366, 9.029, 20.892], [5.48, 1.54, 19.238], [9.686, 5.171, 22.782], [0.934, 4.052, 23.068], [2.688, -0.085, 22.779], [2.687, 5.162, 22.773], [0.848, 9.594, 20.938], [9.688, -0.08, 22.771], [9.153, 4.428, 16.3], [9.868, 5.104, 20.475], [6.188, 6.638, 24.164], [0.936, 0.237, 24.592], [4.605, 6.424, 19.567], [5.034, 9.703, 16.848], [0.934, 2.679, 24.542], [6.692, 3.057, 19.335], [0.714, 6.658, 21.033], [4.433, 2.681, 24.546], [4.793, 6.461, 17.448], [2.686, 2.637, 22.586], [9.675, 6.604, 19.104], [6.177, 5.021, 20.081], [7.935, 5.491, 24.598], [2.267, 8.149, 19.268], [0.808, 3.717, 21.043], [2.292, 5.004, 19.585], [5.83, 8.371, 18.184], [9.687, 7.894, 22.585], [6.187, 7.892, 22.581], [6.284, 8.51, 20.173], [9.688, 6.641, 24.17], [4.438, 5.489, 24.587], [7.133, 6.751, 20.205], [9.688, 2.644, 22.584], [6.693, 0.011, 19.38], [2.688, 6.636, 24.16], [2.688, 7.888, 22.577], [9.689, 1.387, 24.166], [6.189, -0.08, 22.774], [6.188, 1.385, 24.169], [2.71, 3.174, 20.411], [3.937, 8.068, 16.44], [7.939, 0.238, 24.592], [0.937, 9.302, 23.063], [2.688, 1.386, 24.17], [9.893, 8.243, 20.241], [4.468, 4.068, 20.942], [7.937, 7.933, 24.537], [2.688, 6.691, 20.517], [4.437, 7.93, 24.535], [7.94, 2.679, 24.539], [4.437, 4.048, 23.067], [6.188, 5.167, 22.776], [7.938, 4.054, 23.069], [6.426, 5.138, 17.925], [9.554, -0.165, 15.688], [8.031, 4.44, 20.991], [0.94, 7.931, 24.536], [4.439, 9.302, 23.063], [3.223, -0.049, 18.171], [8.352, -0.205, 17.188], [0.94, 5.49, 24.593], [3.928, 1.198, 20.53], [6.182, 2.64, 22.588], [3.584, 2.661, 18.493], [7.12, 7.319, 13.897], [4.254, 3.167, 15.963], [5.264, 5.82, 15.149], [9.792, 7.095, 11.023], [1.756, 7.142, 12.613], [3.885, 0.093, 15.257], [9.382, 1.391, 20.321], [8.413, 1.772, 17.333], [0.838, 5.472, 17.334], [1.428, 9.1, 16.402], [1.557, 1.428, 19.425], [1.927, 1.757, 16.669], [7.455, 0.751, 13.819], [2.706, 5.33, 14.247], [6.838, 9.596, 15.922], [-0.114, 2.343, 15.357]]}, "run_times": ["melt and quench of 2 cells with the learned potential PET-MAD, 64 runs (160 atoms): 2,282 to 7,462 s each on 4 vCPUs (AMD EPYC, Intel Xeon).", "r²SCAN relaxation, 126 runs (160 atoms): 100 to 864 s each on 16 vCPUs (AMD EPYC, Intel Xeon).", "HSE06 single point, 4 runs (160 atoms): 441 to 710 s each on 16 vCPUs (AMD EPYC, Intel Xeon)."]}